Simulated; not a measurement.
{"formula": "Na2LiMnF6", "space_group": "P2_1/c", "property": "band gap", "method": {"name": "HSE06, without phonons or spin–orbit coupling", "program": "dft", "known_error": "In our tests on 44 magnetic insulators of 3d metals, HSE06 missed the measured gap, mostly an edge of absorption, by 0.7 eV on average, and was usually too wide."}, "notes": ["Excitations within a partly filled d shell can absorb light far below this gap.", "The remaining notes are on the crystal's structure and ground state.", "r²SCAN+U can choose the wrong magnetic order, or give one to a crystal that really has none."], "caution": "The crystal's structure or ground state is in some doubt; see the notes after the results.", "structure": {"cell": {"a": 5.387, "b": 5.475, "c": 9.102, "beta": 124.03}, "sites": [["Na", "4e", 0.2196, 0.0551, 0.7407], ["Li", "2a", 0, 0, 0], ["Mn", "2d", 0.5, 0, 0.5], ["F", "4e", 0.1409, 0.213, 0.4486], ["F", "4e", 0.2618, 0.7202, 0.4451], ["F", "4e", 0.365, 0.0361, 0.2628]], "relaxed_in": "r²SCAN+U (U = 1.7 eV on Mn)", "starting_structure": "a calculated one from the Open Quantum Materials Database"}, "values": {"band_gap_eV": 3.58, "gap_type": "direct", "valence_top_at": "Γ", "conduction_bottom_at": "Γ", "least_direct_gap_eV": 3.58, "sizes_of_the_largest_moments_within_atomic_spheres_μB": {"Mn": 3.29}}, "ground_state": {"method": "r²SCAN+U", "program": "dft", "energy_above_hull_meV_per_atom": 12, "band_gap_eV": 1.72, "magnetic_order": "ferromagnetic", "kind_of_order_is_decided_in_this_method": false}, "notes_on_the_results": {"notes": ["Both edges belong to the majority spin.", "The remaining notes are on the crystal's structure and ground state.", "The magnetic order is undecided, since the lowest states are too close to rank with confidence.", "The gap depends on the order: in r²SCAN+U and on the same k-points, another state, with opposed spins and no net moment, has a gap that is 0.09 eV wider."]}, "run_times": {"this_property": ["HSE06 single point with band energies (20 atoms, 36 k-points, bands at 7 k-points, spin-polarised): 66 s on 16 vCPUs (Intel Xeon)."]}}